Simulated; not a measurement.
{"formula": "Rb3Er(PO4)2", "space_group": "P-3m1", "property": "large polarons", "method": {"name": "r²SCAN, by Fröhlich's model and Feynman's solution of it, from the band masses, the Born charges and the vibrations at Γ", "program": "our DFT code", "known_error": "In our tests on six simple semiconductors and halides, the electrons' coupling lay within 20% of the value that follows from measurements in five (listed by Devreese, arXiv:cond-mat/0004497) and was half of it in CuCl (whose measured phonon we took from memory), and holes, edges of d or f bands and compounds of Pb, Bi or Po weren't tested; none of those tests used our PAW files with 4f in the core."}, "notes": ["With 4f held in the core, the band edges are those of the other electrons, and the real crystal may have a 4f level between them.", "Masses are in electron masses, at the polar phonons' energy from each band edge, and α is the Fröhlich coupling. The model leaves out short-range forces, which can trap a carrier whatever its α.", "The remaining notes are on the crystal's structure and ground state.", "Er is calculated as trivalent, with its 4f electrons held in the core, so their moment and levels are left out. Its PAW file is pslibrary's, regenerated with an added f projector that was set by agreement with VASP.", "The gap in r²SCAN is usually too narrow, but the 4f levels that are left out, above all Pr's and Tb's, can really lie inside a wide gap, and make the real one narrower still."], "caution": "Some of these results are doubtful; see the notes after them.", "structure": {"cell": {"a": 5.669, "c": 8.073}, "sites": [["Rb", "1a", 0, 0, 0], ["Rb", "2d", "1/3", "2/3", 0.2485], ["Er", "1b", 0, 0, 0.5], ["P", "2d", "1/3", "2/3", 0.7241], ["O", "2d", "1/3", "2/3", 0.9116], ["O", "6i", 0.1848, 0.8152, 0.6577]], "relaxed_in": "r²SCAN", "starting_structure": "a calculated one from the Open Quantum Materials Database"}, "values": {"electron_frohlich_coupling": null, "electron_polaron_binding_meV": null, "electron_polaron_mass_m_e": null, "hole_frohlich_coupling": null, "hole_polaron_binding_meV": null, "hole_polaron_mass_m_e": null, "mean_longitudinal_polar_phonon_meV": null}, "ground_state": {"method": "r²SCAN", "program": "our DFT code", "energy_above_hull_meV_per_atom": 0, "magnetic_order_without_4f_moments": "none"}, "notes_on_the_results": {"notes": ["A vibration at Γ is too near zero to tell whether the crystal would distort. It lies at 16i cm⁻¹, and its kinetic energy is 71% O and 26% Rb.", "ε∞ is 2.65. What follows is for the undistorted crystal, and leaves out any vibration that stays imaginary with the long wave's own field. By the others, 1/ε∞ − 1/ε₀, as a mean over directions, is 0.285. The longitudinal polar modes that screen most lie between 6 and 138 meV. One mean stands for them only roughly. Of all this, only ε∞ counts as a value.", "Electrons, at Γ: the conductivity mass is 0.46, and α uses ⟨√m⟩² = 0.46. Summed over the polar modes, α is 4.19, and with a mean phonon of 36 meV the length √(ħ/2mω) is 15.2 Å. The polaron is bound by 161 meV, and its mass is 1.2. None of these numbers for the electrons counts as a value, since the crystal may distort.", "Holes, at A: the conductivity mass is 4.5, and α uses ⟨√m⟩² = 4.8, over 2 bands. Summed over the polar modes, α is 13.66, and with a mean phonon of 36 meV the length √(ħ/2mω) is 4.7 Å. The polaron is bound by 819 meV, and its mass is 3700. With the band's anisotropy, the coupling is taken to add to the polaron's mass as α = 15.16 would in a round band. The bands' mixing, which is left out, would make the polaron heavier. By direction and band, the masses run from about 2.1 to 20 or more, so one mass stands for them only roughly. The polaron's binding and mass are unsure, since so strongly coupled a carrier may well trap itself and hop, which a large polaron's model doesn't describe. None of these numbers for the holes counts as a value, since the crystal may distort, and since in r²SCAN another valley at K, or a flat stretch of the band, lies within 0.05 eV of their edge, and the model leaves that out."]}, "run_times": {"this_property": ["Our DFT code, r²SCAN DFPT Γ-point phonons, permittivity and Born charges with their ground state (14 atoms, 48 k-points): 2.9 min on 16 vCPUs (Intel Xeon).", "Our DFT code, r²SCAN single point with band energies, 5 runs (14 atoms, 48 k-points): from 4 s (bands at 4 k-points) to 20 s (bands at 56 k-points) on 4 vCPUs (AMD EPYC), summing to 55 s.", "Together these used 50 vCPU-minutes."]}}